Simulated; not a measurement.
{"formula": "MgCdTe2", "space_group": "Pmn2_1", "property": "point defect", "of": {"defect": "interstitial Cd"}, "method": {"name": "HSE06 supercell at one k-point, with the atoms held where r²SCAN+rVV10 left them after a search in PBEsol, and corrected for its size", "program": "VASP 6.6.1, with our DFT code for the band gap and the permittivities, and pydefect 0.10.1 for the correction"}, "notes": ["Charges from +2 to 0 were calculated, in a supercell of 48 atoms whose images lie 10.9 Å apart. There, at one mean-value k-point, away from Γ, VASP relaxed seven defect structures with PBEsol, and then, with r²SCAN+rVV10, the best at each charge that the defect held. A relaxation stops, often at its first step in the second functional, once it is predicted to gain under 4 meV more in the first or 8 meV in the second, and that gain is counted. One that runs out of steps may have up to 50 meV left. The size correction (after Kumagai and Oba) uses a static permittivity of 8.4 to 8.8 by axis.", "Each charge's spin was chosen at a k-point that splits degenerate levels, and in PBEsol unless another came close there, so a higher one may be the true one. Only its likeliest places were calculated, so a lower one may have been missed. Only the nearest neighbours are listed, so longer bonds may be left out.", "The remaining notes are on the crystal's structure and ground state.", "The gap in r²SCAN+rVV10 is typically 20 to 30% too narrow, by our tests.", "With spin–orbit coupling a gap in r²SCAN+rVV10 is usually too narrow, so it needn't be nearer the real one than the gap without."], "caution": "Some of these results are doubtful; see the notes after them.", "structure": {"cell": {"a": 4.587, "b": 7.908, "c": 7.498}, "sites": [["Mg", "2a", 0, 0.0815, 0], ["Cd", "2a", 0, 0.4142, 0.4996], ["Te", "2a", 0, 0.0777, 0.372], ["Te", "2a", 0, 0.4134, 0.8768]], "relaxed_in": "r²SCAN+rVV10", "starting_structure": "a calculated one from the Alexandria database"}, "values": {"host_band_gap_eV": 2.35, "stable_charges": [2, 1, 0], "further_charges_may_be_stable": true, "transition_levels": [{"charges": "+2/+1", "above_valence_band_eV": 0.95, "below_conduction_band_eV": 1.4}, {"charges": "+1/0", "above_valence_band_eV": 1.4, "below_conduction_band_eV": 0.95}]}, "ground_state": {"method": "r²SCAN+rVV10", "program": "our DFT code", "energy_above_hull_meV_per_atom": 3, "magnetic_order": "none"}, "notes_on_the_results": {"notes": ["VASP then ran HSE06 on three of the defect's structures and on the perfect cell, with the atoms held. Those are the states that were stable in r²SCAN or might become so, and the hybrid hasn't tested any other charge. The valence-band top is the perfect cell's highest level, moved by r²SCAN's step from its k-point to the true top, and the gap of 2.4 eV is HSE06's by our DFT code. These values leave out spin–orbit coupling, which narrows the ground state's gap by 0.22 eV.", "As the Fermi level rises through the gap, the defect's charge goes from +2 to +1, then 0. (+2/+1) lies 0.95 eV above the valence-band top and 1.40 eV below the conduction-band bottom. (+1/0) lies 1.40 eV above the valence-band top and 0.95 eV below the conduction-band bottom. No negative state was found to be stable in the gap.", "Counting from the valence-band top, the study from r²SCAN+rVV10's energies, in the same gap, has (+2/+1) at 0.91 eV; (+1/0) at 1.34 eV.", "At a charge of +2, it has 6 Te at 3.01 to 3.29 Å, 1 Cd at 3.07 Å and 2 Mg at 3.18 Å. At a charge of +1, with one unpaired electron and 51% of the atoms' spin on one Cd, it has 3 Mg at 3.07 to 3.67 Å, 3 Cd at 3.08 to 3.72 Å and 6 Te at 3.10 to 3.38 Å. At a charge of 0, it has 3 Mg at 2.92 to 3.55 Å, 2 Cd at 3.04 to 3.58 Å and 6 Te at 3.14 to 3.52 Å.", "No run was made at a negative charge, since the search stops where PBEsol shows no level of the defect's own for more electrons, so such a state isn't ruled out.", "Another form of this crystal is 1 meV per atom lower, so this one may be unstable to a distortion that this supercell can't hold."], "on_the_method": {"known_error": "This sort of defect wasn't checked systematically, but donors' levels deeper than 0.1 eV were 0.3 eV from measured ones on average, and anion vacancies' 0.5 eV."}}, "run_times": {"this_property": ["Our DFT code, r²SCAN single point, 2 runs (8 atoms): 7 s (45 k-points) and 14 s (144 k-points) on 4 vCPUs (AMD EPYC).", "Our DFT code, r²SCAN single point with band energies, 2 runs (8 atoms, 45 k-points): 6 s (bands at 4 k-points) and 11 s (bands at 48 k-points) on 4 vCPUs (AMD EPYC).", "Our DFT code, HSE06 single point with band energies (8 atoms, 45 k-points, bands at 2 k-points): 65 s on 16 vCPUs (AMD EPYC).", "Our DFT code, r²SCAN single point with band energies (8 atoms, 72 k-points, bands at 4 k-points): 13 s on 4 vCPUs (AMD EPYC).", "Our DFT code, r²SCAN DFPT Γ-point phonons, permittivity and Born charges with their ground state (8 atoms, 54 k-points, further k-points of its own for the field's response): 58 s on 16 vCPUs (AMD EPYC).", "pydefect, finite-size charge corrections, 9 runs: 2 to 3 s each on 4 vCPUs (AMD EPYC), summing to 23 s.", "Its runs, timed or not, include those on the perfect crystal, and the semilocal search for the defect's structures."]}}